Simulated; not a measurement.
{"material": "amorphous SiO₂/largely crystalline HfO₂ with an oxide layer of 75% Ge and 25% Zr", "family": "dipole layers between amorphous silica and largely crystalline hafnia", "design": {"dopant": "Zr", "codopant": "Ge", "share": 75}, "added_cations_1e14_per_cm2": {"Ge": 5.44, "Zr": 1.81}, "method": "Learned potentials made this structure. NEP89 quenched the two films, and PET-MAD relaxed them, and then, with every mass set to 25 u, melted the middle of the stack at 5000 K, held it at 3200 K for 4.5 ps, cooled it to 1400 K in 9 ps and then to 100 K, and relaxed it. r²SCAN at 500 eV (PAW, Γ point, dipole correction) then relaxed it for up to 12 steps, towards 0.12 eV/Å. Atoms tagged 0 stayed where the potentials put them, and those tagged 2 moved as one body. The undoped stacks' and crystalline oxides' values were calculated beforehand in the DFT code, with the same PAW files. A threshold shift is the vacuum step of a blank, which is the same stack with a layer of HfO₂, less this stack's.", "check_against_measurements": "This method missed its check: for six elements, differences between mean shifts were 0.32 V off, where 0.25 was allowed and predicting no change gives 0.44. That supports a large change's direction, and not its size. The other quantities are unchecked. No measured shift was compared for Ge. No measured shift was compared for Zr.", "limits": "There is no silicon channel, gate metal or fixed charge, and the layer was put at the interface by hand. The potentials have no explicit long-range electrostatics. PET-MAD's energies favour large dipoles more than r²SCAN's do, so it probably exaggerates differences between layers. The slab's free faces can set its gap. The melt's height is fixed by an assumed volume for each oxide, which the added thickness mostly repeats.", "note": "This is one small glass. Its step scatters from glass to glass by 0.6 to 1.2 V, depending on the layer, so only the mean of many is a prediction. A state's shares are as the DFT code divides it among the atoms, and another division would give other shares.", "zero_of_the_shifts": "The blank only adds HfO₂ to HfO₂, which should shift nothing, yet its vacuum step lies 0.26 ± 0.05 V from that of the stack with no layer, for an unknown cause. So the zero of these shifts is unsure by about that much, and those from the blank were mostly more negative than the measured ones. This layer's mean shift is negative from the blank and positive from the stack with no layer, so the calculation doesn't show which way it moves a threshold.", "threshold_shift_of_all_cells_V": {"mean": -0.076, "standard_error": 0.07, "cells": 124, "mean_from_the_stack_with_no_layer": 0.179}, "r2SCAN": {"vacuum_step_hafnia_less_silica_eV": -1.182, "slab_gap_eV": 3.994, "highest_filled_state_shares": {"Si": 0.0, "O": 0.95, "Hf": 0.05, "Zr": 0.0, "Ge": 0.0}, "lowest_empty_state_shares": {"Si": 0.02, "O": 0.61, "Hf": 0.07, "Zr": 0.04, "Ge": 0.26}, "threshold_shift_V": -0.211, "largest_force_left_eV_per_angstrom": 0.056, "dopants": {"Ge": {"effective_coordination_number": 4.13, "oxygen_bond_angstrom": 1.768, "share_of_its_oxygens_on_Si": 0.2, "share_of_its_oxygens_on_Hf": 0.5}, "Zr": {"effective_coordination_number": 4.37, "oxygen_bond_angstrom": 2.042, "share_of_its_oxygens_on_Si": 0.25, "share_of_its_oxygens_on_Hf": 0.62}}, "Si_O_Si_bridges": 44, "oxygens_on_one_Si": 8, "O_O_bonds": 0}, "structure_from_the_learned_potentials": {"cell_angstrom": [10.5, 10.5, 29.0], "elements": "Si O O O O O O O O O Si Si O Si O O O O O Si O O Si Si Si O O Si O O O O O Si Si Si Si O O O Si O Si O O Si O Si O O O O O O O Si Si O O Si O Si Si O O Si O O O O O Si Hf Hf O Hf Hf O O O Hf O Hf O O O O O O O O O O O Hf Hf O O O O O O O O O O O Hf O O O Hf O Hf Hf O Hf O O Hf O Hf Hf O O Hf O O Hf O O Hf Hf O Hf O O O Hf O Hf O O Hf Zr O Ge Zr Ge O O O O O O Ge Ge O Ge O O O O O O Ge O O", "tags": "010010000000111110100001100110100011110101010110101010110010011000011110111212122212222222211122112221121221121212111212122211122111212111121221111111111111111111111111", "positions_angstrom": [[1.001, 0.464, 6.209], [0.674, 9.1, 9.846], [0.733, 9.462, 5.582], [10.414, 1.648, 5.867], [1.084, 7.739, 14.436], [9.079, 9.995, 8.546], [3.467, 5.588, 7.421], [7.79, 6.24, 5.221], [2.524, 7.428, 5.596], [0.857, 7.606, 7.534], [3.625, 1.691, 6.672], [9.263, 5.832, 5.803], [9.495, 9.285, 13.576], [3.812, 9.023, 11.341], [4.956, 1.942, 10.034], [9.454, 1.251, 12.278], [7.004, 6.48, 11.652], [1.061, 4.887, 7.77], [0.368, 3.317, 11.137], [0.24, 6.236, 8.163], [2.949, 3.075, 7.159], [9.174, 3.035, 7.9], [0.988, 7.881, 5.931], [7.024, 4.855, 11.348], [1.889, 3.965, 11.203], [4.939, 6.402, 5.272], [7.831, 2.153, 5.843], [9.045, 0.343, 13.535], [0.501, 6.492, 9.754], [4.55, 7.909, 7.353], [3.294, 10.002, 12.526], [6.599, 3.22, 7.9], [0.977, 0.293, 7.814], [2.572, 4.368, 8.033], [9.805, 2.089, 10.924], [0.083, 10.338, 9.054], [1.051, 7.768, 10.637], [7.371, 8.927, 10.396], [10.41, 6.859, 5.211], [5.176, 8.321, 11.902], [3.802, 6.824, 6.388], [8.386, 2.411, 10.166], [9.294, 2.764, 6.277], [7.63, 4.711, 9.813], [5.089, 1.95, 6.005], [6.34, 7.755, 10.926], [2.53, 4.282, 9.681], [7.906, 3.385, 8.878], [1.774, 5.062, 12.424], [3.947, 0.714, 7.906], [1.857, 10.395, 19.111], [9.305, 6.053, 7.428], [7.411, 0.369, 13.667], [6.349, 5.993, 7.383], [2.653, 7.935, 10.961], [4.671, 2.745, 11.419], [7.565, 9.588, 8.876], [6.233, 4.165, 5.446], [0.205, 7.676, 11.985], [6.339, 5.727, 5.776], [6.504, 0.295, 8.651], [4.947, 0.577, 9.166], [10.234, 7.846, 13.506], [2.498, 0.951, 5.761], [7.126, 8.416, 7.858], [6.422, 2.822, 6.313], [9.533, 4.225, 5.551], [7.824, 4.36, 12.66], [5.583, 7.145, 9.632], [3.077, 2.939, 11.675], [4.315, 9.873, 10.047], [5.906, 7.376, 8.088], [1.975, 2.982, 19.635], [8.992, 2.791, 19.585], [2.502, 1.466, 14.23], [8.859, 7.093, 23.36], [5.249, 8.125, 19.571], [1.855, 8.347, 21.776], [3.845, 9.617, 20.063], [1.858, 0.372, 21.971], [3.608, 9.759, 22.26], [5.357, 8.347, 21.778], [7.348, 5.566, 18.552], [0.111, 5.943, 23.784], [3.608, 3.136, 23.731], [8.858, 5.62, 21.974], [0.108, 8.383, 23.733], [5.356, 3.097, 21.775], [7.104, 3.135, 23.73], [7.107, 8.386, 23.736], [3.609, 0.696, 23.784], [1.312, 6.954, 18.442], [3.611, 4.184, 20.188], [8.274, 3.525, 15.404], [3.608, 4.508, 22.26], [0.108, 9.758, 22.262], [1.672, 3.984, 18.014], [6.938, 7.005, 19.893], [0.108, 3.135, 23.729], [7.107, 0.696, 23.789], [1.858, 3.098, 21.775], [8.831, 0.06, 18.993], [0.107, 4.284, 20.111], [3.608, 5.945, 23.787], [3.668, 7.08, 19.867], [8.857, 8.347, 21.778], [5.36, 0.372, 21.97], [0.162, 0.269, 18.153], [9.187, 6.62, 18.879], [5.357, 5.622, 21.971], [4.816, 0.247, 14.994], [7.107, 9.758, 22.264], [3.807, 1.915, 19.082], [1.859, 7.092, 23.358], [5.301, 3.203, 19.62], [8.838, 4.203, 18.16], [7.854, 5.189, 14.485], [8.857, 0.371, 21.975], [6.924, 9.573, 20.143], [5.358, 1.843, 23.358], [0.08, 9.036, 20.047], [8.858, 1.844, 23.36], [5.357, 7.093, 23.36], [7.106, 5.946, 23.784], [2.043, 1.252, 16.962], [3.514, 0.144, 18.069], [6.947, 1.825, 19.172], [0.108, 0.696, 23.785], [1.859, 1.845, 23.358], [5.56, 7.037, 17.564], [0.214, 9.189, 16.954], [2.111, 8.348, 19.666], [7.106, 4.509, 22.26], [7.282, 0.872, 16.421], [0.109, 4.509, 22.259], [9.651, 1.043, 14.877], [7.154, 4.213, 20.132], [9.622, 1.945, 17.455], [8.708, 8.372, 19.664], [1.86, 5.623, 21.968], [1.477, 7.754, 16.526], [3.604, 8.386, 23.73], [8.857, 3.097, 21.776], [0.157, 5.301, 18.161], [1.339, 5.456, 14.418], [5.553, 4.11, 11.371], [8.702, 1.977, 16.003], [4.589, 5.132, 16.279], [6.518, 10.419, 15.085], [0.254, 1.795, 19.703], [5.627, 4.409, 18.004], [7.73, 8.82, 17.793], [1.191, 3.622, 15.11], [5.888, 5.324, 14.861], [7.795, 6.272, 16.462], [6.91, 7.777, 16.66], [2.353, 2.453, 15.684], [6.661, 8.673, 15.2], [3.92, 0.78, 13.543], [5.07, 1.782, 12.684], [2.999, 8.736, 17.487], [9.428, 6.478, 13.935], [5.481, 10.044, 18.028], [3.849, 3.323, 15.984], [2.919, 6.103, 15.564], [7.076, 0.117, 18.597], [0.157, 1.084, 10.028], [0.349, 5.978, 16.261]]}, "structure_after_r2SCAN": {"cell_angstrom": [10.5, 10.5, 29.0], "elements": "Si O O O O O O O O O Si Si O Si O O O O O Si O O Si Si Si O O Si O O O O O Si Si Si Si O O O Si O Si O O Si O Si O O O O O O O Si Si O O Si O Si Si O O Si O O O O O Si Hf Hf O Hf Hf O O O Hf O Hf O O O O O O O O O O O Hf Hf O O O O O O O O O O O Hf O O O Hf O Hf Hf O Hf O O Hf O Hf Hf O O Hf O O Hf O O Hf Hf O Hf O O O Hf O Hf O O Hf Zr O Ge Zr Ge O O O O O O Ge Ge O Ge O O O O O O Ge O O", "tags": "010010000000111110100001100110100011110101010110101010110010011000011110111212122212222222211122112221121221121212111212122211122111212111121221111111111111111111111111", "positions_angstrom": [[1.001, 0.464, 6.209], [0.749, 9.127, 9.79], [0.733, 9.462, 5.582], [10.414, 1.648, 5.867], [1.169, 7.787, 14.23], [9.079, 9.995, 8.546], [3.467, 5.588, 7.421], [7.79, 6.24, 5.221], [2.524, 7.428, 5.596], [0.857, 7.606, 7.534], [3.625, 1.691, 6.672], [9.263, 5.832, 5.803], [9.482, 9.294, 13.518], [3.847, 9.03, 11.348], [4.963, 1.948, 10.014], [9.503, 1.26, 12.214], [7.026, 6.466, 11.645], [1.061, 4.887, 7.77], [0.394, 3.34, 11.094], [0.24, 6.236, 8.163], [2.949, 3.075, 7.159], [9.174, 3.035, 7.9], [0.988, 7.881, 5.931], [7.049, 4.853, 11.285], [1.921, 3.964, 11.148], [4.939, 6.402, 5.272], [7.831, 2.153, 5.843], [9.097, 0.364, 13.465], [0.537, 6.499, 9.738], [4.55, 7.909, 7.353], [3.354, 10.011, 12.543], [6.599, 3.22, 7.9], [0.977, 0.293, 7.814], [2.572, 4.368, 8.033], [9.822, 2.122, 10.885], [0.083, 10.347, 9.044], [1.094, 7.793, 10.584], [7.38, 8.92, 10.392], [10.41, 6.859, 5.211], [5.201, 8.311, 11.903], [3.802, 6.824, 6.388], [8.381, 2.427, 10.161], [9.294, 2.764, 6.277], [7.645, 4.742, 9.754], [5.089, 1.95, 6.005], [6.358, 7.745, 10.925], [2.579, 4.262, 9.654], [7.906, 3.385, 8.878], [1.838, 5.14, 12.268], [3.947, 0.714, 7.906], [2.168, 10.44, 18.86], [9.305, 6.053, 7.428], [7.47, 0.484, 13.616], [6.349, 5.993, 7.383], [2.682, 7.951, 10.966], [4.694, 2.758, 11.393], [7.565, 9.588, 8.876], [6.233, 4.165, 5.446], [0.164, 7.748, 11.865], [6.339, 5.727, 5.776], [6.504, 0.295, 8.651], [4.951, 0.578, 9.161], [10.263, 7.883, 13.396], [2.498, 0.951, 5.761], [7.126, 8.416, 7.858], [6.422, 2.822, 6.313], [9.533, 4.225, 5.551], [7.927, 4.302, 12.511], [5.596, 7.137, 9.633], [3.1, 2.947, 11.662], [4.343, 9.869, 10.047], [5.906, 7.376, 8.088], [2.284, 2.985, 19.311], [9.277, 2.849, 19.301], [2.541, 1.498, 14.185], [9.162, 7.116, 23.053], [5.535, 8.154, 19.289], [2.158, 8.37, 21.469], [4.151, 9.657, 19.753], [2.161, 0.395, 21.663], [3.911, 9.782, 21.952], [5.66, 8.37, 21.471], [7.638, 5.608, 18.27], [0.414, 5.966, 23.476], [3.911, 3.159, 23.424], [9.161, 5.643, 21.667], [0.411, 8.406, 23.425], [5.659, 3.119, 21.467], [7.407, 3.158, 23.423], [7.41, 8.408, 23.428], [3.912, 0.719, 23.477], [1.601, 6.999, 18.174], [3.898, 4.195, 19.877], [8.348, 3.524, 15.243], [3.911, 4.531, 21.952], [0.411, 9.78, 21.955], [1.972, 4.025, 17.701], [7.232, 7.042, 19.601], [0.412, 3.157, 23.422], [7.41, 0.718, 23.482], [2.161, 3.12, 21.467], [9.102, 0.036, 18.672], [0.418, 4.327, 19.811], [3.912, 5.968, 23.48], [3.946, 7.122, 19.585], [9.16, 8.37, 21.471], [5.663, 0.394, 21.663], [0.459, 0.329, 17.926], [9.469, 6.68, 18.568], [5.66, 5.645, 21.664], [4.88, 0.344, 15.005], [7.41, 9.781, 21.957], [4.129, 1.953, 18.752], [2.162, 7.115, 23.051], [5.602, 3.236, 19.321], [9.132, 4.271, 17.882], [7.967, 5.187, 14.306], [9.16, 0.394, 21.668], [7.201, 9.613, 19.842], [5.662, 1.866, 23.051], [0.369, 9.099, 19.753], [9.161, 1.866, 23.052], [5.66, 7.116, 23.053], [7.409, 5.969, 23.477], [2.199, 1.381, 16.858], [3.799, 0.18, 17.771], [7.244, 1.856, 18.916], [0.412, 0.718, 23.478], [2.162, 1.867, 23.05], [5.728, 7.081, 17.3], [0.472, 9.264, 16.716], [2.4, 8.402, 19.379], [7.409, 4.531, 21.952], [7.454, 0.913, 16.319], [0.412, 4.531, 21.952], [9.788, 1.047, 14.768], [7.453, 4.247, 19.833], [9.838, 2.006, 17.275], [8.992, 8.426, 19.348], [2.164, 5.645, 21.66], [1.703, 7.827, 16.279], [3.907, 8.409, 23.422], [9.16, 3.12, 21.468], [0.443, 5.356, 17.92], [1.474, 5.522, 14.252], [5.575, 4.121, 11.328], [8.866, 2.024, 15.862], [4.753, 5.212, 16.081], [6.59, 10.479, 15.024], [0.534, 1.84, 19.463], [5.904, 4.45, 17.714], [7.97, 8.82, 17.482], [1.254, 3.689, 14.94], [6.012, 5.389, 14.638], [7.969, 6.304, 16.2], [7.074, 7.804, 16.398], [2.442, 2.591, 15.58], [6.708, 8.731, 14.984], [3.963, 0.821, 13.526], [5.114, 1.806, 12.656], [3.242, 8.802, 17.18], [9.483, 6.504, 13.793], [5.751, 10.054, 17.731], [3.979, 3.419, 15.746], [3.082, 6.178, 15.329], [7.348, 0.158, 18.293], [0.161, 1.115, 9.984], [0.515, 6.062, 16.044]]}, "run_times": ["melt and quench of 2 cells with the learned potential PET-MAD, 64 runs (168 atoms): 2,061 to 5,232 s each on 4 vCPUs (AMD EPYC, Intel Xeon).", "r²SCAN relaxation, 128 runs (168 atoms): 105 to 713 s each on 16 vCPUs (AMD EPYC, Intel Xeon).", "HSE06 single point, 3 runs (168 atoms): 410 to 518 s each on 16 vCPUs (AMD EPYC)."]}